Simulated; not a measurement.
{"formula": "V2FeCoIr2Al2", "space_group": "P-4m2", "property": "Mössbauer parameters", "of": {"nucleus": "193Ir"}, "method": {"name": "r²SCAN", "program": "dft", "known_error": "These runs use the DFT code's usual PAW data, as the ground state did."}, "notes": ["The hyperfine field rests on the calculated magnetic order, leaves out its orbital and dipolar parts, which can be as large, and isn't given as a value. It has hardly been tested at this nucleus, and may be several times off.", "Spin–orbit coupling is left out, which can move the gradients at and beside Ir. In our tests it moved some heavy elements' by next to nothing, and Bi's in Bi₂Se₃ by over half.", "The gradients are those of the magnetic state, whose order, uneven filling of the orbitals or slight distortion can give a site a gradient or an asymmetry that the structure's symmetry forbids.", "The remaining notes are on the crystal's structure and ground state.", "r²SCAN puts the magnetic metals Cr, Fe and Co too low in energy beside many of their compounds, so one that has been made can seem unstable, most of all where that element is among its competing phases.", "r²SCAN can give a metal moments that are too large, or that the real one lacks, and can choose the wrong order."], "caution": "The crystal's structure or ground state is in some doubt; see the notes after the results.", "values": {"sites": {"Ir1": {"isomer_shift_mm_per_s": 1.38, "quadrupole_splitting_mm_per_s": -0.21, "Vzz_1e21_V_per_m2": -1.35, "asymmetry": 0, "Vzz_axis": "along c", "contact_hyperfine_field_T": null}, "Ir2": {"isomer_shift_mm_per_s": 1.17, "quadrupole_splitting_mm_per_s": 0.03, "Vzz_1e21_V_per_m2": 0.168, "asymmetry": 0, "Vzz_axis": "along c", "contact_hyperfine_field_T": null}}, "mean_isomer_shift_mm_per_s": 1.28}, "structure": {"cell": {"a": 4.189, "c": 5.932}, "sites": [["V", "2g", 0, 0.5, 0.2444], ["Fe", "1a", 0, 0, 0], ["Co", "1c", 0.5, 0.5, 0.5], ["Ir", "1b", 0.5, 0.5, 0], ["Ir", "1d", 0, 0, 0.5], ["Al", "2g", 0, 0.5, 0.7449]], "relaxed_in": "r²SCAN", "starting_structure": "a calculated one from the Open Quantum Materials Database"}, "ground_state": {"method": "r²SCAN", "program": "dft", "energy_above_hull_meV_per_atom": 43, "magnetic_order": "ferrimagnetic", "kind_of_order_is_decided_in_this_method": false}, "notes_on_the_results": {"notes": ["The parameters are for atoms at rest. Velocities are for the γ ray of 73 keV. The splitting has the sign of eQVzz, for the ground level's tabulated quadrupole moment Q of +751 mb (Stone, IAEA, INDC(NDS)-0833, 2021). A site's number counts its element's sites in the structure's order.", "At Ir1 the calculation gives a contact hyperfine field of −36.6 T, counted as positive along the crystal's net spin moment.", "At Ir2 the calculation gives a contact hyperfine field of −2.2 T, counted as positive along the crystal's net spin moment.", "By Löwdin's projections in the DFT code, Ir1's d orbitals hold 8.04 electrons, and dxy + dx²−y² − (dxz + dyz)/2 − dz² is −0.01, with z along the axis of Vzz; Ir2's d orbitals hold 8.08 electrons, and dxy + dx²−y² − (dxz + dyz)/2 − dz² is 0.00, with z along the axis of Vzz. These counts move charge from anions to cations, so they compare only between sites with like neighbours, and to about 0.03 electron. A positive imbalance makes Vzz more positive, but uneven p orbitals, which aren't counted, often outweigh it.", "The isomer shift is against Ir metal, from the density at the nucleus by a straight line that is fitted to the measured shifts of 7 sites. So few sites make the known error itself unsure, and five of them are complex ions, which we calculated in salts of our own choice.", "The remaining notes are on the crystal's structure and ground state.", "The magnetic order is undecided, since the lowest states are too close to rank with confidence."]}, "run_times": {"this_property": ["r²SCAN single point with electric field gradients (8 atoms, 3,872 k-points, spin-polarised): 2.2 min on 16 vCPUs (Intel Xeon).", "r²SCAN single point with electric field gradients on a coarser k-mesh as a check (8 atoms, 1,694 k-points, spin-polarised): 3.8 min on 4 vCPUs (Intel Xeon).", "r²SCAN single point (8 atoms, 864 k-points, spin-polarised): 3.6 min on 4 vCPUs (Intel Xeon).", "Together these used 65 vCPU-minutes."]}}